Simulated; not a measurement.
{"formula": "Ta8WMo2", "space_group": "C2/m", "property": "optical response and colour of a metal", "method": {"name": "r²SCAN", "program": "dft", "known_error": "In our tests on 21 metals, its reflectance near 633 nm missed the measured one by 4 percentage points in the median, but by 19 to 28 in copper, TiN and AuAl₂, and in an earlier test by 38 in VN."}, "notes": ["The spectrum is that of independent particles, without local fields or spin–orbit coupling. The free electrons' damping isn't calculated, but taken as 0.1 eV. The transitions between bands are smeared by 0.1 eV, and their lifetimes, which would smooth peaks and dips, are left out.", "A reflectance is a flat surface's at normal incidence, and the colour is that of its mirror reflection in daylight. They and ε are means over polarisations. The film is free-standing and has that mean ε, and the sunlight is AM1.5G. The sphere is far smaller than the wavelength, and a value for a range is a mean over photon energy.", "The lowest plasmon is taken as the first energy at which ε₁ rises through zero with an ε₂ under 2, or under 5 if that zero is sharp. The strongest peak of energy loss can lie far higher. Over 8 eV ε₁ often grazes zero, so the plasmon can be many eV wide, and another zero could have counted. Its energy hasn't been tested against measurement."], "values": {"unscreened_plasma_energy_of_free_electrons_eV": 5.57, "least_unscreened_plasma_energy_over_polarisations_eV": 5.35, "polarisation_of_plasmon_and_onset": "none, as they are those of the mean ε", "lowest_plasmon_eV": 23.1, "interband_onset_eV": null, "reflectance_percent": {"450 nm": 50, "550 nm": 52, "633 nm": 53, "650 nm": 53}, "permittivity_at_633_nm": {"ε1": -0.08, "ε2": 19}, "interband_ε2": {"0.5 eV": 100, "0.75 eV": 56, "1 eV": 35, "1.25 eV": 23, "1.5 eV": 17, "2 eV": 19, "3 eV": 18, "5 eV": 17}, "plasmonic_quality_−ε1/ε2_at_633_nm": 0.0, "colour_CIELAB": {"L*": 77, "a*": 0, "b*": 2, "C*": 2}, "sunlight_absorbed_by_an_opaque_piece_percent": 35, "daylight_through_a_10_nm_film_percent": 23, "width_of_hyperbolic_range_eV": 0.0, "absorption_of_a_small_sphere_in_water_um2_per_um3": {"400 to 700 nm": 13, "700 to 1350 nm": 5.1}, "mean_interband_ε2_from_800_to_2500_nm": 40}, "structure": {"cell": {"a": 13.388, "b": 4.629, "c": 7.074, "beta": 119.69}, "sites": [["Ta", "4i", 0.0945, 0, 0.4532], ["Ta", "4i", 0.1802, 0, 0.9209], ["Ta", "4i", 0.3628, 0, 0.8111], ["Ta", "4i", 0.4489, 0, 0.2733], ["W", "2a", 0, 0, 0], ["Mo", "4i", 0.2747, 0, 0.364]], "relaxed_in": "r²SCAN", "starting_structure": "a calculated one from the Alexandria database"}, "ground_state": {"method": "r²SCAN", "program": "dft", "energy_above_hull_meV_per_atom": 7, "magnetic_order": "none"}, "notes_on_the_results": {"notes": ["The free electrons' plasma energy is 5.57 eV (5.9 at 57° from c, 5.5 along b and 5.4 at 27° from a). The mean ε₁ first rises through zero at 1.97 eV, but with an ε₂ of 19 that is too damped to count as a plasmon. The lowest zero that is sharp, or has little loss, is the plasmon at 23.10 eV.", "Up to 8 eV, the mean ε₂ of the transitions between bands has a local peak of 18 at 5.4 eV. It is already over 1 at 0.3 eV, the lowest energy that is looked at, so no onset is given. A clear window, in which it stays under 1 just above the plasmon, is looked for only where the plasmon lies under 5 eV.", "At 633 nm, by axis, ε is −1.7 + 20i at 20° from a, 0.57 + 17i along b and 0.88 + 19i at 49° from c. Depending on the polarisation, the reflectance runs from 51 to 56%, a contrast of 5 points.", "The absorption of a small sphere of it in water has no strong, clear peak between 0.5 and 5 eV, but rises to 29 μm² per μm³ by 5 eV. The sphere's plasmon needs ε₁ near −3.5 and a small ε₂.", "From 1.86 eV to 2.34 eV, ε₁ is negative for one polarisation and positive for another, and that is the widest of several such stretches. But to count as hyperbolic it has to be larger in size than ε₂ in both, and no such range is 0.05 eV wide. Within that stretch it comes nearest at 2.02 eV, where ε is −1.1 + 21i at 21° from a and 0.92 + 18i along b."]}, "run_times": {"this_property": ["r²SCAN single point with independent-particle optics (11 atoms, 320 k-points, 80-point k-mesh for the optics, 187 bands, k·p interpolation between the k-points): 60 s on 16 vCPUs (AMD EPYC)."]}}